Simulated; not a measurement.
{"material": "amorphous SiO₂/largely crystalline HfO₂ with an oxide layer of 75% In and 25% La", "family": "dipole layers between amorphous silica and largely crystalline hafnia", "design": {"dopant": "La", "codopant": "In", "share": 75}, "added_cations_1e14_per_cm2": {"In": 5.44, "La": 1.81}, "method": "Learned potentials made this structure. NEP89 quenched the two films, and PET-MAD relaxed them, and then, with every mass set to 25 u, melted the middle of the stack at 5000 K, held it at 3200 K for 4.5 ps, cooled it to 1400 K in 9 ps and then to 100 K, and relaxed it. r²SCAN at 500 eV (PAW, Γ point, dipole correction) then relaxed it for up to 12 steps, towards 0.12 eV/Å. Atoms tagged 0 stayed where the potentials put them, and those tagged 2 moved as one body. The undoped stacks' and crystalline oxides' values were calculated beforehand in the DFT code, with the same PAW files. A threshold shift is the vacuum step of a blank, which is the same stack with a layer of HfO₂, less this stack's.", "check_against_measurements": "This method missed its check: for six elements, differences between mean shifts were 0.32 V off, where 0.25 was allowed and predicting no change gives 0.44. That supports a large change's direction, and not its size. The other quantities are unchecked. No measured shift was compared for In.", "limits": "There is no silicon channel, gate metal or fixed charge, and the layer was put at the interface by hand. The potentials have no explicit long-range electrostatics. PET-MAD's energies favour large dipoles more than r²SCAN's do, so it probably exaggerates differences between layers. The slab's free faces can set its gap. The melt's height is fixed by an assumed volume for each oxide, which the added thickness mostly repeats.", "note": "This is one small glass. Its step scatters from glass to glass by 0.6 to 1.2 V, depending on the layer, so only the mean of many is a prediction. A state's shares are as the DFT code divides it among the atoms, and another division would give other shares.", "zero_of_the_shifts": "The blank only adds HfO₂ to HfO₂, which should shift nothing, yet its vacuum step lies 0.26 ± 0.05 V from that of the stack with no layer, for an unknown cause. So the zero of these shifts is unsure by about that much, and those from the blank were mostly more negative than the measured ones. This layer's mean shift is negative from the blank and positive from the stack with no layer, so the calculation doesn't show which way it moves a threshold.", "threshold_shift_of_all_cells_V": {"mean": -0.252, "standard_error": 0.069, "cells": 127, "mean_from_the_stack_with_no_layer": 0.016}, "r2SCAN": {"vacuum_step_hafnia_less_silica_eV": 0.626, "slab_gap_eV": 1.596, "highest_filled_state_shares": {"O": 0.96, "Si": 0.0, "Hf": 0.04, "In": 0.0, "La": 0.0}, "lowest_empty_state_shares": {"O": 0.57, "Si": 0.05, "Hf": 0.02, "In": 0.35, "La": 0.0}, "threshold_shift_V": -1.902, "largest_force_left_eV_per_angstrom": 0.085, "dopants": {"In": {"effective_coordination_number": 4.12, "oxygen_bond_angstrom": 2.078, "share_of_its_oxygens_on_Si": 0.57, "share_of_its_oxygens_on_Hf": 0.52}, "La": {"effective_coordination_number": 6.13, "oxygen_bond_angstrom": 2.492, "share_of_its_oxygens_on_Si": 0.13, "share_of_its_oxygens_on_Hf": 0.93}}, "Si_O_Si_bridges": 40, "oxygens_on_one_Si": 16, "O_O_bonds": 0}, "structure_from_the_learned_potentials": {"cell_angstrom": [10.5, 10.5, 29.0], "elements": "O O O O O O Si O Si Si Si O O O O O Si Si Si O O O O O O Si Si Si O O O Si O O O O Si O O O O Si O O O O Si Si O O Si Si O O Si O O O O O Si Si Si Si O O O Si O O O Si O O Hf O O Hf Hf Hf O O O Hf O O O O Hf O O O Hf O O Hf O O O O Hf O Hf O O Hf O O O O O O Hf Hf Hf O Hf Hf O O O Hf Hf O Hf O O O Hf O Hf O O O O O O O O Hf Hf O O Hf In O In O La O O In In O In O O O La O O In O O", "tags": "01000110010010111010110110011101111010000110111101110000110000011010101022221112112112212212212122211122122221112211111112221112121121212122221111111111111111111111", "positions_angstrom": [[2.609, 7.785, 8.104], [7.86, 3.184, 11.67], [5.663, 5.964, 8.321], [4.306, 8.141, 6.155], [8.296, 1.01, 5.992], [3.317, 9.122, 15.835], [7.545, 8.461, 10.525], [8.242, 5.737, 7.316], [5.286, 4.387, 8.254], [8.808, 1.874, 11.858], [10.488, 8.053, 6.269], [6.395, 3.799, 7.245], [2.815, 7.753, 18.055], [2.153, 3.563, 5.535], [5.609, 3.741, 9.732], [1.062, 7.65, 10.372], [10.466, 2.936, 14.375], [8.825, 5.439, 5.829], [1.269, 7.275, 8.838], [3.838, 4.085, 7.592], [3.413, 2.886, 10.497], [9.856, 2.498, 15.83], [0.274, 1.742, 5.825], [5.334, 1.078, 10.258], [6.25, 8.128, 16.436], [6.728, 1.001, 6.322], [0.624, 3.317, 6.07], [1.722, 10.12, 11.458], [7.627, 7.016, 9.679], [0.787, 10.054, 10.106], [6.477, 1.127, 7.95], [5.899, 0.137, 9.061], [0.978, 3.729, 10.5], [7.103, 9.698, 9.608], [10.09, 4.553, 14.451], [6.797, 8.0, 7.34], [0.455, 4.419, 9.076], [1.538, 8.068, 5.752], [9.853, 0.628, 8.02], [2.889, 5.972, 6.08], [6.051, 10.086, 5.898], [10.481, 8.04, 11.499], [9.412, 4.714, 9.353], [4.785, 4.361, 5.176], [0.778, 9.155, 12.426], [9.838, 2.247, 13.051], [2.462, 7.905, 16.469], [0.085, 0.822, 9.403], [9.567, 6.902, 5.531], [1.407, 5.687, 8.856], [1.909, 2.413, 10.516], [3.635, 5.833, 14.34], [9.976, 4.324, 5.5], [4.895, 9.647, 8.22], [7.15, 6.618, 8.133], [6.222, 2.207, 5.338], [9.052, 8.699, 11.048], [10.074, 6.566, 12.076], [7.487, 4.775, 5.066], [0.604, 3.731, 7.624], [3.409, 4.463, 6.058], [5.507, 8.925, 6.902], [6.265, 3.812, 5.624], [4.974, 2.599, 10.712], [3.554, 6.665, 12.95], [0.049, 7.833, 7.921], [9.58, 1.525, 10.469], [2.859, 7.511, 6.52], [7.898, 0.641, 12.332], [9.984, 9.557, 5.92], [6.541, 8.411, 11.8], [9.77, 0.587, 6.413], [8.848, 3.512, 21.92], [1.855, 8.763, 21.926], [7.098, 10.176, 22.405], [3.598, 1.117, 23.934], [8.684, 8.429, 14.158], [5.028, 10.102, 15.868], [1.154, 8.69, 18.781], [5.35, 2.264, 23.508], [5.345, 9.493, 13.85], [3.432, 4.983, 20.249], [3.603, 8.808, 23.885], [9.395, 4.624, 16.585], [1.748, 0.23, 18.183], [1.851, 6.041, 22.117], [7.101, 6.367, 23.929], [5.246, 5.682, 14.732], [7.1, 4.926, 22.404], [1.85, 3.513, 21.922], [5.462, 0.258, 17.692], [5.353, 3.51, 21.921], [3.599, 10.176, 22.408], [3.243, 4.296, 17.788], [8.85, 8.761, 21.923], [7.318, 9.691, 13.5], [0.101, 6.367, 23.931], [5.348, 0.789, 22.119], [7.1, 1.118, 23.93], [0.41, 10.176, 20.276], [1.644, 4.926, 19.081], [9.472, 1.834, 19.731], [8.849, 2.264, 23.505], [3.601, 3.558, 23.879], [5.772, 5.221, 17.923], [1.852, 7.512, 23.509], [1.85, 0.79, 22.118], [0.099, 1.118, 23.932], [3.602, 6.365, 23.93], [3.85, 2.152, 19.127], [7.211, 3.437, 15.3], [3.226, 9.623, 11.382], [0.1, 10.178, 22.408], [3.6, 4.926, 22.403], [9.182, 6.538, 19.806], [7.495, 5.226, 20.262], [5.326, 0.773, 19.567], [1.96, 1.186, 19.89], [7.146, 0.143, 15.255], [8.81, 6.16, 17.944], [8.18, 6.095, 15.635], [5.351, 7.513, 23.505], [1.85, 2.264, 23.507], [0.099, 8.809, 23.883], [8.926, 10.494, 19.57], [3.592, 10.448, 20.31], [6.406, 2.589, 19.535], [8.85, 0.788, 22.117], [4.752, 4.029, 19.136], [5.348, 8.761, 21.92], [6.278, 6.172, 16.352], [9.457, 8.541, 18.913], [5.351, 6.038, 22.115], [0.828, 8.285, 16.709], [7.098, 8.809, 23.88], [0.704, 4.742, 17.266], [7.1, 3.56, 23.881], [7.06, 10.325, 20.247], [0.097, 3.56, 23.878], [0.1, 4.928, 22.404], [8.851, 7.513, 23.508], [8.851, 6.04, 22.117], [1.382, 2.913, 19.108], [8.313, 3.404, 19.757], [9.024, 6.381, 13.813], [0.762, 6.856, 19.563], [4.403, 8.375, 12.436], [8.557, 0.197, 17.621], [2.243, 2.449, 16.898], [1.443, 1.692, 9.152], [5.135, 2.787, 12.348], [6.616, 3.883, 13.449], [7.904, 1.775, 16.411], [7.433, 5.634, 12.651], [8.536, 5.13, 11.034], [4.128, 1.359, 15.285], [1.829, 1.295, 11.767], [10.176, 4.757, 20.117], [8.688, 8.565, 16.642], [8.342, 3.423, 17.747], [1.473, 2.373, 14.504], [3.388, 2.39, 13.68], [3.13, 4.336, 14.163], [2.809, 6.595, 15.544]]}, "structure_after_r2SCAN": {"cell_angstrom": [10.5, 10.5, 29.0], "elements": "O O O O O O Si O Si Si Si O O O O O Si Si Si O O O O O O Si Si Si O O O Si O O O O Si O O O O Si O O O O Si Si O O Si Si O O Si O O O O O Si Si Si Si O O O Si O O O Si O O Hf O O Hf Hf Hf O O O Hf O O O O Hf O O O Hf O O Hf O O O O Hf O Hf O O Hf O O O O O O Hf Hf Hf O Hf Hf O O O Hf Hf O Hf O O O Hf O Hf O O O O O O O O Hf Hf O O Hf In O In O La O O In In O In O O O La O O In O O", "tags": "01000110010010111010110110011101111010000110111101110000110000011010101022221112112112212212212122211122122221112211111112221112121121212122221111111111111111111111", "positions_angstrom": [[2.609, 7.785, 8.104], [7.885, 3.108, 11.656], [5.663, 5.964, 8.321], [4.306, 8.141, 6.155], [8.296, 1.01, 5.992], [3.25, 8.959, 15.826], [7.566, 8.448, 10.519], [8.242, 5.737, 7.316], [5.286, 4.387, 8.254], [8.844, 1.813, 11.881], [10.488, 8.053, 6.269], [6.395, 3.799, 7.245], [2.775, 7.53, 18.016], [2.153, 3.563, 5.535], [5.594, 3.727, 9.725], [1.04, 7.579, 10.373], [10.493, 2.853, 14.397], [8.825, 5.439, 5.829], [1.27, 7.258, 8.836], [3.838, 4.085, 7.592], [3.41, 2.86, 10.515], [9.85, 2.316, 15.803], [0.274, 1.742, 5.825], [5.33, 1.069, 10.25], [6.13, 7.964, 16.401], [6.728, 1.001, 6.322], [0.624, 3.317, 6.07], [1.72, 10.088, 11.42], [7.621, 7.012, 9.665], [0.829, 10.001, 10.034], [6.477, 1.127, 7.95], [5.906, 0.131, 9.068], [0.983, 3.715, 10.49], [7.113, 9.692, 9.607], [10.071, 4.458, 14.511], [6.797, 8.0, 7.34], [0.48, 4.422, 9.079], [1.538, 8.068, 5.752], [9.853, 0.628, 8.02], [2.889, 5.972, 6.08], [6.051, 10.086, 5.898], [10.483, 7.982, 11.52], [9.45, 4.784, 9.358], [4.785, 4.361, 5.176], [0.782, 9.129, 12.394], [9.914, 2.238, 13.015], [2.4, 7.721, 16.444], [0.106, 0.791, 9.399], [9.567, 6.902, 5.531], [1.446, 5.673, 8.813], [1.907, 2.388, 10.527], [3.578, 5.753, 14.209], [9.976, 4.324, 5.5], [4.895, 9.647, 8.22], [7.15, 6.618, 8.133], [6.222, 2.207, 5.338], [9.083, 8.661, 11.016], [10.067, 6.527, 12.121], [7.487, 4.775, 5.066], [0.604, 3.731, 7.624], [3.409, 4.463, 6.058], [5.507, 8.925, 6.902], [6.265, 3.812, 5.624], [4.973, 2.588, 10.73], [3.564, 6.703, 12.903], [0.049, 7.833, 7.921], [9.595, 1.45, 10.478], [2.859, 7.511, 6.52], [7.971, 0.576, 12.408], [9.984, 9.557, 5.92], [6.575, 8.384, 11.793], [9.77, 0.587, 6.413], [8.794, 3.149, 21.931], [1.802, 8.4, 21.938], [7.045, 9.814, 22.417], [3.545, 0.754, 23.945], [8.678, 8.311, 14.187], [4.998, 9.884, 15.917], [1.13, 8.408, 18.847], [5.296, 1.901, 23.519], [5.362, 9.418, 13.858], [3.388, 4.69, 20.234], [3.55, 8.445, 23.896], [9.327, 4.463, 16.628], [1.702, 0.005, 18.24], [1.798, 5.678, 22.129], [7.048, 6.004, 23.941], [5.164, 5.461, 14.673], [7.046, 4.564, 22.415], [1.797, 3.15, 21.934], [5.349, 0.039, 17.741], [5.3, 3.147, 21.932], [3.546, 9.813, 22.42], [3.18, 3.921, 17.778], [8.796, 8.398, 21.935], [7.341, 9.61, 13.549], [0.048, 6.004, 23.943], [5.295, 0.426, 22.131], [7.047, 0.755, 23.941], [0.372, 9.877, 20.3], [1.592, 4.618, 19.1], [9.426, 1.552, 19.76], [8.796, 1.901, 23.516], [3.548, 3.196, 23.89], [5.691, 4.983, 17.853], [1.799, 7.149, 23.521], [1.797, 0.428, 22.13], [0.046, 0.756, 23.943], [3.548, 6.002, 23.941], [3.774, 1.891, 19.338], [7.223, 3.245, 15.293], [3.228, 9.603, 11.347], [0.047, 9.815, 22.419], [3.547, 4.564, 22.415], [9.134, 6.267, 19.864], [7.442, 4.934, 20.259], [5.262, 0.498, 19.645], [1.934, 0.932, 19.987], [7.142, -0.022, 15.319], [8.749, 5.955, 17.972], [8.075, 5.939, 15.645], [5.298, 7.15, 23.517], [1.797, 1.901, 23.519], [0.046, 8.446, 23.894], [8.884, 10.224, 19.617], [3.527, 10.104, 20.317], [6.359, 2.322, 19.494], [8.797, 0.425, 22.128], [4.695, 3.754, 19.106], [5.295, 8.398, 21.932], [6.16, 6.003, 16.324], [9.433, 8.283, 18.949], [5.298, 5.676, 22.126], [0.772, 8.071, 16.707], [7.044, 8.447, 23.891], [0.633, 4.542, 17.298], [7.047, 3.198, 23.893], [7.007, 10.037, 20.257], [0.044, 3.197, 23.89], [0.046, 4.565, 22.416], [8.797, 7.15, 23.52], [8.798, 5.677, 22.129], [1.304, 2.627, 19.135], [8.261, 3.112, 19.784], [9.024, 6.273, 13.867], [0.72, 6.572, 19.577], [4.442, 8.379, 12.388], [8.556, -0.034, 17.651], [2.072, 2.048, 16.968], [1.448, 1.684, 9.146], [5.17, 2.736, 12.354], [6.624, 3.818, 13.486], [7.909, 1.585, 16.45], [7.44, 5.557, 12.663], [8.553, 5.052, 11.063], [4.113, 1.202, 15.336], [1.786, 1.247, 11.732], [10.118, 4.475, 20.126], [8.679, 8.347, 16.69], [8.35, 3.187, 17.772], [1.506, 2.315, 14.55], [3.461, 2.38, 13.821], [3.022, 4.33, 13.76], [2.755, 6.44, 15.462]]}, "run_times": ["melt and quench of 2 cells with the learned potential PET-MAD, 64 runs (164 atoms): 2,007 to 5,425 s each on 4 vCPUs (AMD EPYC, Intel Xeon).", "r²SCAN relaxation, 127 runs (164 atoms): 134 to 1,088 s each on 16 vCPUs (AMD EPYC, Intel Xeon).", "HSE06 single point, 4 runs (164 atoms): 428 to 749 s each on 16 vCPUs (AMD EPYC)."]}